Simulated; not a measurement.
{"material": "amorphous SiO₂/largely crystalline HfO₂ with an oxide layer of 50% B and 50% Ce", "family": "dipole layers between amorphous silica and largely crystalline hafnia", "design": {"dopant": "B", "codopant": "Ce", "share": 50}, "added_cations_1e14_per_cm2": {"B": 3.63, "Ce": 3.63}, "method": "Learned potentials made this structure. NEP89 quenched the two films, and PET-MAD relaxed them, and then, with every mass set to 25 u, melted the middle of the stack at 5000 K, held it at 3200 K for 4.5 ps, cooled it to 1400 K in 9 ps and then to 100 K, and relaxed it. r²SCAN at 500 eV (PAW, Γ point, dipole correction) then relaxed it for up to 12 steps, towards 0.12 eV/Å. Atoms tagged 0 stayed where the potentials put them, and those tagged 2 moved as one body. The undoped stacks' and crystalline oxides' values were calculated beforehand in the DFT code, with the same PAW files. A threshold shift is the vacuum step of a blank, which is the same stack with a layer of HfO₂, less this stack's.", "check_against_measurements": "This method missed its check: for six elements, differences between mean shifts were 0.32 V off, where 0.25 was allowed and predicting no change gives 0.44. That supports a large change's direction, and not its size. The other quantities are unchecked. No measured shift was compared for B. No measured shift was compared for Ce.", "limits": "There is no silicon channel, gate metal or fixed charge, and the layer was put at the interface by hand. The potentials have no explicit long-range electrostatics. PET-MAD's energies favour large dipoles more than r²SCAN's do, so it probably exaggerates differences between layers. The slab's free faces can set its gap. The melt's height is fixed by an assumed volume for each oxide, which the added thickness mostly repeats.", "note": "This is one small glass. Its step scatters from glass to glass by 0.6 to 1.2 V, depending on the layer, so only the mean of many is a prediction. A state's shares are as the DFT code divides it among the atoms, and another division would give other shares.", "zero_of_the_shifts": "The blank only adds HfO₂ to HfO₂, which should shift nothing, yet its vacuum step lies 0.26 ± 0.05 V from that of the stack with no layer, for an unknown cause. So the zero of these shifts is unsure by about that much, and those from the blank were mostly more negative than the measured ones.", "threshold_shift_of_all_cells_V": {"mean": -0.518, "standard_error": 0.064, "cells": 124, "mean_from_the_stack_with_no_layer": -0.257}, "r2SCAN": {"vacuum_step_hafnia_less_silica_eV": -1.275, "slab_gap_eV": 1.712, "highest_filled_state_shares": {"Si": 0.01, "O": 0.92, "Hf": 0.03, "Ce": 0.04, "B": 0.01}, "lowest_empty_state_shares": {"Si": 0.0, "O": 0.04, "Hf": 0.0, "Ce": 0.96, "B": 0.0}, "threshold_shift_V": 0.008, "largest_force_left_eV_per_angstrom": 0.108, "dopants": {"B": {"effective_coordination_number": 2.97, "oxygen_bond_angstrom": 1.374, "share_of_its_oxygens_on_Si": 0.42, "share_of_its_oxygens_on_Hf": 0.42}, "Ce": {"effective_coordination_number": 5.23, "oxygen_bond_angstrom": 2.24, "share_of_its_oxygens_on_Si": 0.12, "share_of_its_oxygens_on_Hf": 0.65}}, "Si_O_Si_bridges": 44, "oxygens_on_one_Si": 8, "O_O_bonds": 0}, "structure_from_the_learned_potentials": {"cell_angstrom": [10.5, 10.5, 29.0], "elements": "Si O Si O O O O O O Si O O Si O O O Si O O O Si O O O Si O O O O O Si O Si Si Si Si Si Si O O O O O Si Si O O O Si O O Si O Si Si O O Si O Si O O O O Si O O O O O Si O O O O Hf O O O O Hf O O Hf O Hf Hf O O O O O Hf O Hf O Hf O Hf Hf Hf O Hf O Hf O Hf O Hf O O Hf O O Hf O Hf O O O O O O Hf Hf Hf Hf O O O O Hf O O O O O O O O O Hf O O O Ce O O B O Ce O O B O O O O Ce O O B B O O Ce", "tags": "1101011001111011100000001111101011110001110010010010100110011011100100011222211212221212111121121112121222112221121122111211122112222222111122121111111111111111111111", "positions_angstrom": [[8.267, 6.363, 11.746], [0.786, 5.289, 13.985], [9.562, 9.841, 6.463], [6.45, 9.081, 10.218], [8.583, 8.67, 5.855], [9.701, 5.662, 11.902], [8.059, 7.676, 12.721], [3.155, 3.699, 8.019], [9.185, 4.072, 5.759], [3.2, 6.332, 10.947], [4.361, 0.397, 13.65], [8.862, 9.37, 14.547], [7.782, 8.401, 9.611], [2.905, 9.26, 7.751], [1.266, 9.535, 9.902], [5.93, 3.761, 10.035], [2.759, 9.145, 9.4], [1.441, 1.63, 7.454], [7.373, 2.01, 5.938], [2.531, 6.176, 7.468], [7.741, 3.559, 6.39], [5.068, 5.57, 7.748], [2.299, 7.861, 5.528], [6.284, 1.317, 8.21], [1.077, 2.147, 11.208], [1.494, 2.74, 9.762], [9.104, 9.349, 9.789], [4.751, 6.064, 11.495], [7.187, 2.288, 13.139], [8.574, 0.166, 7.48], [5.245, 9.871, 10.939], [7.752, 3.458, 8.045], [2.901, 1.117, 13.547], [6.883, 2.625, 9.193], [5.64, 4.643, 11.411], [7.22, 1.3, 11.855], [7.122, 0.737, 6.953], [2.515, 6.272, 5.851], [0.587, 4.054, 7.474], [10.2, 9.154, 12.123], [4.781, 3.697, 12.449], [3.264, 5.189, 9.839], [2.121, 0.061, 5.55], [1.067, 1.28, 5.885], [8.792, 9.166, 12.968], [4.037, 5.784, 5.374], [10.129, 0.573, 5.551], [10.421, 1.015, 10.935], [3.575, 5.255, 8.303], [0.416, 9.106, 6.975], [7.044, 5.274, 12.024], [7.108, 8.424, 6.554], [8.095, 6.946, 10.254], [5.492, 5.781, 6.188], [1.964, 9.177, 6.425], [7.518, 7.156, 20.234], [3.256, 2.65, 14.02], [1.657, 3.068, 8.19], [7.347, 8.009, 8.114], [0.639, 5.078, 12.411], [7.961, 10.409, 12.284], [6.373, 9.893, 6.395], [3.092, 7.712, 10.116], [1.863, 5.969, 11.761], [10.379, 9.9, 10.673], [0.985, 2.749, 5.176], [1.237, 5.369, 5.303], [7.748, 2.002, 10.442], [6.233, 7.219, 5.922], [6.572, 4.59, 5.862], [0.334, 4.105, 5.873], [5.724, 0.85, 11.369], [4.931, 9.021, 12.322], [2.342, 8.227, 22.003], [0.579, 3.293, 23.819], [4.091, 7.113, 22.29], [5.837, 5.706, 21.804], [0.16, 5.071, 16.604], [4.068, 1.878, 20.135], [7.595, 0.486, 23.755], [5.967, 9.728, 19.758], [4.087, 3.297, 23.817], [0.586, 0.484, 23.761], [4.085, 1.862, 22.292], [1.96, 1.742, 17.93], [0.591, 7.11, 22.297], [9.006, 4.182, 19.986], [7.583, 3.296, 23.814], [4.567, 4.457, 18.978], [6.481, 5.677, 17.638], [7.971, 9.643, 19.732], [5.77, 8.306, 18.337], [9.334, 4.446, 23.392], [3.19, 9.617, 16.294], [5.965, 6.06, 19.528], [2.33, 0.45, 21.807], [9.337, 7.983, 19.388], [7.044, 4.302, 19.844], [9.384, 0.753, 19.453], [2.333, 4.445, 23.392], [2.435, 0.79, 19.567], [5.835, 2.978, 21.997], [1.034, 3.502, 17.692], [4.084, 5.737, 23.758], [0.581, 1.86, 22.29], [4.097, 8.545, 23.818], [6.931, 2.921, 15.03], [0.592, 7.098, 20.222], [5.836, 4.447, 23.386], [7.591, 8.546, 23.816], [5.842, 8.23, 21.995], [3.812, 8.362, 17.658], [9.218, 5.757, 18.877], [9.334, 5.706, 21.811], [2.221, 6.118, 19.672], [2.717, 4.361, 16.727], [9.344, 9.698, 23.388], [9.345, 8.228, 22.003], [1.394, 4.387, 19.371], [2.294, 7.11, 17.943], [8.906, 7.936, 17.446], [0.596, 8.542, 23.824], [0.625, 1.552, 20.266], [5.836, 2.633, 19.193], [4.701, 4.638, 16.964], [7.586, 1.862, 22.286], [5.844, 9.695, 23.387], [7.706, 1.955, 20.178], [3.629, 9.657, 19.252], [5.838, 0.453, 21.804], [7.582, 5.738, 23.764], [7.591, 7.113, 22.291], [4.088, 0.486, 23.76], [2.332, 2.974, 22.007], [9.34, 0.452, 21.8], [2.327, 5.702, 21.808], [5.029, 3.994, 14.803], [7.228, 7.287, 15.537], [4.127, 6.888, 20.125], [9.711, 2.94, 18.649], [0.585, 5.735, 23.769], [2.342, 9.695, 23.392], [4.365, 6.643, 16.383], [9.333, 2.98, 21.998], [5.96, 0.707, 18.601], [1.941, 6.242, 15.501], [7.487, 4.813, 15.002], [1.6, 8.36, 15.105], [4.314, 3.462, 13.73], [2.222, 1.334, 12.071], [5.551, 6.713, 14.274], [8.893, 0.619, 17.431], [3.943, 10.076, 10.0], [4.946, 9.662, 13.566], [1.973, 0.175, 14.491], [8.642, 2.752, 16.185], [0.651, 3.482, 12.037], [7.255, 0.958, 15.789], [8.542, 5.681, 16.675], [5.906, 3.006, 17.163], [0.026, 9.625, 19.286], [2.238, 9.546, 15.298], [8.336, 1.473, 16.535], [5.553, 9.027, 14.594], [3.618, 6.407, 13.95], [7.562, 9.23, 16.245]]}, "structure_after_r2SCAN": {"cell_angstrom": [10.5, 10.5, 29.0], "elements": "Si O Si O O O O O O Si O O Si O O O Si O O O Si O O O Si O O O O O Si O Si Si Si Si Si Si O O O O O Si Si O O O Si O O Si O Si Si O O Si O Si O O O O Si O O O O O Si O O O O Hf O O O O Hf O O Hf O Hf Hf O O O O O Hf O Hf O Hf O Hf Hf Hf O Hf O Hf O Hf O Hf O O Hf O O Hf O Hf O O O O O O Hf Hf Hf Hf O O O O Hf O O O O O O O O O Hf O O O Ce O O B O Ce O O B O O O O Ce O O B B O O Ce", "tags": "1101011001111011100000001111101011110001110010010010100110011011100100011222211212221212111121121112121222112221121122111211122112222222111122121111111111111111111111", "positions_angstrom": [[8.275, 6.436, 11.703], [0.85, 5.435, 13.923], [9.562, 9.841, 6.463], [6.461, 9.111, 10.203], [8.583, 8.67, 5.855], [9.707, 5.771, 11.899], [8.018, 7.768, 12.656], [3.155, 3.699, 8.019], [9.185, 4.072, 5.759], [3.221, 6.383, 10.923], [4.353, 0.609, 13.557], [8.947, 9.445, 14.473], [7.801, 8.454, 9.586], [2.905, 9.26, 7.751], [1.282, 9.602, 9.879], [5.955, 3.787, 9.986], [2.769, 9.188, 9.391], [1.441, 1.63, 7.454], [7.373, 2.01, 5.938], [2.531, 6.176, 7.468], [7.741, 3.559, 6.39], [5.068, 5.57, 7.748], [2.299, 7.861, 5.528], [6.284, 1.317, 8.21], [1.045, 2.234, 11.208], [1.473, 2.79, 9.758], [9.11, 9.421, 9.749], [4.798, 6.155, 11.425], [7.205, 2.444, 12.975], [8.574, 0.166, 7.48], [5.276, 9.95, 10.895], [7.752, 3.458, 8.045], [2.912, 1.352, 13.547], [6.884, 2.632, 9.164], [5.667, 4.712, 11.324], [7.26, 1.38, 11.772], [7.122, 0.737, 6.953], [2.515, 6.272, 5.851], [0.587, 4.054, 7.474], [10.205, 9.177, 12.061], [4.762, 3.779, 12.319], [3.301, 5.213, 9.841], [2.121, 0.061, 5.55], [1.067, 1.28, 5.885], [8.808, 9.244, 12.91], [4.037, 5.784, 5.374], [10.129, 0.573, 5.551], [10.427, 1.064, 10.943], [3.575, 5.255, 8.303], [0.416, 9.106, 6.975], [7.059, 5.349, 11.951], [7.108, 8.424, 6.554], [8.144, 7.003, 10.211], [5.492, 5.781, 6.188], [1.964, 9.177, 6.425], [7.749, 7.389, 19.886], [3.322, 2.875, 14.016], [1.657, 3.068, 8.19], [7.347, 8.009, 8.114], [0.64, 5.164, 12.374], [7.976, 10.491, 12.242], [6.373, 9.893, 6.395], [3.1, 7.758, 10.097], [1.857, 6.012, 11.674], [10.389, 9.957, 10.635], [0.985, 2.749, 5.176], [1.237, 5.369, 5.303], [7.816, 2.029, 10.36], [6.233, 7.219, 5.922], [6.572, 4.59, 5.862], [0.334, 4.105, 5.873], [5.765, 0.934, 11.276], [4.996, 9.171, 12.335], [2.576, 8.448, 21.633], [0.813, 3.514, 23.448], [4.324, 7.334, 21.92], [6.07, 5.928, 21.434], [0.363, 5.32, 16.409], [4.311, 2.064, 19.772], [7.829, 0.708, 23.385], [6.172, 10.029, 19.433], [4.32, 3.518, 23.446], [0.819, 0.705, 23.391], [4.318, 2.083, 21.922], [2.183, 1.963, 17.593], [0.824, 7.331, 21.926], [9.383, 4.504, 19.616], [7.816, 3.517, 23.444], [4.843, 4.604, 18.71], [6.685, 5.874, 17.336], [8.192, 9.853, 19.295], [6.016, 8.582, 17.996], [9.567, 4.667, 23.021], [3.236, 9.785, 16.234], [6.234, 6.228, 19.226], [2.563, 0.671, 21.436], [9.584, 8.231, 19.056], [7.39, 4.494, 19.527], [9.601, 0.981, 19.087], [2.566, 4.666, 23.021], [2.647, 0.996, 19.218], [6.068, 3.199, 21.626], [1.15, 3.674, 17.374], [4.317, 5.958, 23.388], [0.814, 2.081, 21.919], [4.331, 8.766, 23.448], [7.182, 3.133, 14.868], [0.846, 7.298, 19.874], [6.07, 4.668, 23.015], [7.824, 8.767, 23.446], [6.075, 8.451, 21.625], [3.998, 8.516, 17.511], [9.432, 6.069, 18.516], [9.568, 5.927, 21.44], [2.399, 6.218, 19.317], [2.895, 4.637, 16.664], [9.578, 9.919, 23.017], [9.578, 8.449, 21.633], [1.295, 4.581, 19.127], [2.399, 7.331, 17.672], [9.119, 8.199, 17.121], [0.829, 8.764, 23.454], [0.852, 1.802, 19.898], [6.122, 2.834, 18.87], [4.911, 4.867, 16.693], [7.82, 2.083, 21.915], [6.077, 9.916, 23.016], [7.864, 2.039, 19.834], [3.924, 9.871, 19.052], [6.072, 0.674, 21.434], [7.816, 5.96, 23.393], [7.824, 7.334, 21.92], [4.321, 0.708, 23.39], [2.566, 3.195, 21.636], [9.573, 0.674, 21.43], [2.561, 5.923, 21.438], [5.175, 4.25, 14.603], [7.238, 7.519, 15.341], [4.329, 7.078, 19.686], [9.827, 3.114, 18.282], [0.818, 5.956, 23.398], [2.576, 9.916, 23.022], [4.518, 6.852, 16.175], [9.567, 3.201, 21.628], [6.172, 0.922, 18.165], [2.06, 6.506, 15.352], [7.803, 4.986, 14.754], [1.589, 8.619, 15.018], [4.388, 3.644, 13.63], [2.222, 1.509, 12.082], [5.61, 7.079, 14.025], [9.206, 0.76, 17.061], [3.952, 10.123, 9.988], [4.976, 9.909, 13.534], [1.991, 0.462, 14.536], [9.08, 2.824, 15.696], [0.585, 3.569, 12.014], [7.514, 1.149, 15.488], [8.745, 6.063, 16.314], [6.22, 3.257, 16.834], [0.288, 9.859, 18.976], [2.242, 9.782, 15.268], [8.702, 1.592, 16.113], [5.609, 9.342, 14.583], [3.656, 6.787, 13.751], [7.592, 9.493, 16.167]]}, "run_times": ["melt and quench of 2 cells with the learned potential PET-MAD, 64 runs (166 atoms): 3,548 to 6,232 s each on 4 vCPUs (AMD EPYC, Intel Xeon).", "r²SCAN relaxation, 127 runs (166 atoms): 503 to 9,206 s each on 16 vCPUs (AMD EPYC, Intel Xeon).", "HSE06 single point, 4 runs (166 atoms): 653 to 1,732 s each on 16 vCPUs (AMD EPYC, Intel Xeon)."]}